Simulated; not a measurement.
{"formula": "RhPd12Ag3", "space_group": "P4/mmm", "property": "magnetocrystalline anisotropy and orbital moments", "method": {"name": "r²SCAN with spin–orbit coupling, in the projected form, by second variation, summed by tetrahedra", "program": "dft", "known_error": "On 20 ferromagnetic metals in our tests, given their measured structures and orders, it had the measured easy direction for 16 and the anisotropy constant within a factor of two for 10, but another order can reverse its sign. r²SCAN has no unique form for spins that can tilt. On 60 random magnets with small cells, in the DFT code but with smearing, older PAW data and coarser k-meshes, the spin–orbit part in its multicollinear form, which we trust less, differed from the projected form's by a median of 21%, and had the other sign for 6. In the projected form, second variation came within 10% of self-consistent runs for 56 of the 58 of those that had both."}, "notes": ["The anisotropy is for 0 K, and includes the dipolar energy. We haven't tested the orbital moments against measurements.", "An element's sites are numbered as they come in the structure.", "The remaining notes are on the crystal's structure and ground state.", "r²SCAN can give a metal moments that are too large, or that the real one lacks, and can choose the wrong order."], "caution": "Some of these results are doubtful; see the notes after them.", "values": {"anisotropy_constant_MJ_per_m3": -0.11, "anisotropy_energy_meV_per_magnetic_atom": -0.16, "easy_plane_at_right_angles_to": "c", "direction_is_clear_of_the_k_point_error": false, "spin_magnetisation_T": 0.23, "orbital_moments_μB": {"spins along c": {"Rh": 0.124, "Pd1": 0.055, "Pd2": 0.025, "Pd3": 0.027, "Pd4": 0.048, "Pd5": 0.024}, "spins along [110]": {"Rh": 0.126, "Pd1": 0.054, "Pd2": 0.026, "Pd3": 0.037, "Pd4": 0.045, "Pd5": 0.024}}}, "structure": {"cell": {"a": 3.937, "c": 15.781}, "sites": [["Rh", "1a", 0, 0, 0], ["Pd", "1c", 0.5, 0.5, 0], ["Pd", "1d", 0.5, 0.5, 0.5], ["Pd", "2h", 0.5, 0.5, 0.2475], ["Pd", "4i", 0, 0.5, 0.1207], ["Pd", "4i", 0, 0.5, 0.3739], ["Ag", "1b", 0, 0, 0.5], ["Ag", "2g", 0, 0, 0.248]], "relaxed_in": "r²SCAN", "starting_structure": "a calculated one from the Alexandria database"}, "ground_state": {"method": "r²SCAN", "program": "dft", "energy_above_hull_meV_per_atom": 27, "magnetic_order": "ferromagnetic"}, "notes_on_the_results": {"notes": ["Spin–orbit coupling is added to the collinear state by second variation. In r²SCAN the spin moments within atomic spheres are Rh 1.35, Pd1 0.45, Pd2 0.22, Pd3 0.26, Pd4 0.40, Pd5 0.21 μB. The magnetic atoms are taken to be those of Rh.", "The spins come out lying in the plane at right angles to c. Along c they cost 0.164 meV per magnetic atom more, so K = −0.107 MJ/m³, to within about 0.056 from the k-points and how they are summed. K is too near its error, so which direction is easier isn't settled.", "In meV per magnetic atom, the energy along [110] less that along c is made of +0.024 from spin–orbit coupling in second variation with smearing, −0.172 from removing the smearing and −0.016 from the dipolar fields between the atoms (without a sample's shape). Half the change in each element's spin–orbit energy is Rh +0.180, Pd −0.138, Ag −0.005. That splits what two elements cause together equally between them, and would add up to the first part if second order were exact. The shares leave out what removing the smearing adds, so they are at best a rough guide to which element causes the anisotropy.", "Orbital moments are means over a site's atoms, projected on orthogonalised (Löwdin) atomic orbitals, in second variation, and positive where parallel to the atom's spin.", "The anisotropy field 2|K|/M would be 1.20 T, but no field, magnetic hardness or energy product is given as a value, since K's sign isn't settled.", "The elements' parts nearly cancel, so second variation may be far off a self-consistent result.", "The dipolar part is summed over the spin density of the run without spin–orbit coupling. It leaves out each atom's field on itself, taking an atom to be all the points that lie nearest to it.", "In its projected form, r²SCAN sees the spin density only along the direction that is being tested, so a tilt of the spins away from that direction has no exchange field.", "By the DFT code's own check, second variation's spin–orbit part may be off even in sign, through terms of higher order in the coupling or too coarse a k-mesh.", "The finest k-mesh has 5,400 points. The directions' energies are summed on it by tetrahedra, which have no smearing but converge more slowly with the k-mesh. The density, the spin and orbital moments and the elements' shares have a Gaussian smearing of 0.1 eV. The PAW data and the cutoff, of 495 eV, are the defaults of the DFT code.", "The remaining notes are on the crystal's structure and ground state.", "The ground state leaves out spin–orbit coupling, which is strong on Rh, and can change or remove the moments, and with them the order and any gap."]}, "run_times": {"this_property": ["r²SCAN single point (16 atoms, 200 k-points, spin-polarised): 64 s on 8 vCPUs (Intel Xeon).", "NumPy and SciPy, dipolar sum over the spin density: 8 s on 8 vCPUs (Intel Xeon).", "r²SCAN single point with force-theorem magnetic anisotropy, continued from the converged state, 2 runs (16 atoms, 200 k-points, spin-polarised): 5.2 min (1,600-point k-mesh for the non-self-consistent bands) and 11 min (5,400-point k-mesh for the non-self-consistent bands) on 8 vCPUs (Intel Xeon).", "Together these used 2.3 vCPU-hours."]}}